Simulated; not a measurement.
{"formula": "Sc4GeAs2P", "space_group": "P2/m", "property": "plasma frequency and Fermi velocity", "method": {"name": "r²SCAN", "program": "The DFT code and BoltzTraP2 26.3.1", "known_error": "In our tests on 28 metals, its plasma frequencies missed the measured ones by 13% in the median and were mostly too high, most of all in the magnets Fe and FeSn, at 1.7 and 2.6 times the measured."}, "notes": ["BoltzTraP2 interpolated the bands from 360 irreducible k-points. The sums over the Fermi surface are at 300 K, without spin–orbit coupling. The plasma frequency is Drude's, unscreened. All electrons are taken to have one mean free path λ, which isn't calculated. Correlations that make electrons heavier are left out."], "structure": {"cell": {"a": 6.675, "b": 3.8, "c": 6.734, "beta": 108.97}, "sites": [["Sc", "2m", 0.2447, 0, 0.7436], ["Sc", "2n", 0.2512, 0.5, 0.2574], ["Ge", "1a", 0, 0, 0], ["As", "1e", 0.5, 0.5, 0], ["As", "1g", 0.5, 0, 0.5], ["P", "1f", 0, 0.5, 0.5]], "relaxed_in": "r²SCAN", "starting_structure": "a calculated one from the Alexandria database"}, "values": {"plasma_frequency_eV": 3.24, "rms_fermi_velocity_1e5_m_per_s": 5.57, "resistivity_times_mean_free_path_1e-16_ohm_m2": 27.7, "lowest_plasma_frequency_eV": 2.91, "highest_plasma_frequency_eV": 3.67, "resistivity_times_mean_free_path_along_best_axis_1e-16_ohm_m2": 20.3, "resistivity_times_mean_free_path_along_worst_axis_1e-16_ohm_m2": 35.7}, "ground_state": {"method": "r²SCAN", "program": "dft", "energy_above_hull_meV_per_atom": 79, "magnetic_order": "none"}, "notes_on_the_results": {"notes": ["The plasma frequency is 3.67 eV along b, 3.07 along a and 2.91 normal to the ab plane, with a root mean square of 3.24. On their own k-mesh, these sums have 0.26 states per eV and atom at the Fermi level.", "The resistivity times λ is 20.3 × 10⁻¹⁶ Ω m² along b, 32.2 along a and 35.7 normal to the ab plane, with a harmonic mean of 27.7."]}, "run_times": {"this_property": ["r²SCAN single point with band energies, 3 runs (8 atoms, 250 k-points): from 8 s (bands at 126 k-points) to 11 s (bands at 320 k-points) on 16 vCPUs (AMD EPYC), summing to 30 s.", "BoltzTraP2, band interpolation and Boltzmann transport, 2 runs (8 atoms, 6 bands): 4 s (360 irreducible k-points) and 5 s (126 irreducible k-points) on 4 vCPUs (AMD EPYC).", "Together these used 8.6 vCPU-minutes."]}}